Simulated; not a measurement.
{"formula": "SmCu2In", "space_group": "Fm-3m", "property": "relaxed structure and formation energy", "method": {"name": "r²SCAN", "program": "our DFT code", "known_error": "On compounds of trivalent lanthanides with 4f in the core in our tests, it missed measured volumes by 1.5% and five formation enthalpies by 0.1 eV per atom on average. Its competing phases and elements may have used one too. Put on one zero, their energies agreed within 0.13 meV per atom in nine of ten, but about one magnetic run in fifty ended in another state."}, "notes": ["A learned potential took the relaxation's first steps, and DFT finished it. No distortion of lower symmetry was looked for, except any that an order of spins or orbitals brings, so the crystal may be unstable against one.", "The hull is built from a list of measured and predicted phases of these elements, in the same method. Most of those were relaxed by a learned potential and then loosely by DFT, which in a few left the potential's cell as it was.", "The states at the Fermi level are averaged over about 0.1 eV.", "Our list of phases has no other structure of this formula, so none was compared.", "Sm is calculated as trivalent, with its 4f electrons held in the core, so their moment and levels are left out. Its PAW file is pslibrary's, regenerated with an added f projector that was set by agreement with VASP.", "Holding 4f in the core leaves false steps in formation energy from one lanthanide to the next. The energy above the hull mostly cancels these steps. A frozen 4f shell overstates the lanthanides' contraction. In our r²SCAN tests against measured cells, insulators' volumes were typically 2% too large with Pr or Nd and 1 to 2% too small with Dy to Tm, against 0.5% too large with Y, La or Lu."], "values": {"formation_energy_eV_per_atom": -0.36, "energy_above_hull_meV_per_atom": 24, "band_gap_eV": 0.0, "states_at_fermi_level_per_eV_per_atom": 0.32, "unenhanced_sommerfeld_coefficient_mJ_per_K2_per_mol_of_atoms": 0.76, "density_g_per_cm3": 8.78, "volume_Å3_per_atom": 18.54, "magnetic_order_without_4f_moments": "none", "dimensions_of_bonding": 3, "is_polar": false, "nearest_neighbours_Å": {"Cu–In": 2.89, "Sm–Cu": 2.89}, "neighbours": {"Sm": "8 Cu at 2.89 Å and 6 In at 3.33 Å", "Cu": "4 In at 2.89 Å, 4 Sm at 2.89 Å and 6 Cu at 3.33 Å", "In": "8 Cu at 2.89 Å and 6 Sm at 3.33 Å"}, "lowest_mixture_of_other_formulas": [{"formula": "SmCuIn", "space_group": "P-62m", "share_of_atoms": 0.562, "formation_energy_eV_per_atom": -0.489, "structure_is_from": "the Materials Project"}, {"formula": "SmCu5In", "space_group": "Pnma", "share_of_atoms": 0.438, "formation_energy_eV_per_atom": -0.248, "structure_is_by_analogy": true}], "energy_above_that_mixture_meV_per_atom": 24}, "measured": ["Measured at an unlisted temperature: a = 6.732 Å (Dopovidi Akademii Nauk Ukrains'koi RSR, Seriya B: Geologichni, Khimichni ta Biologichni Nauki, page 34, 1984; COD 1524630). The relaxed volume is 2.8% smaller.", "Measured: volume 19.07 Å³/atom (diffraction)."], "structure": {"cell": {"a": 6.669}, "sites": [["Sm", "4a", 0, 0, 0], ["Cu", "8c", 0.25, 0.25, 0.25], ["In", "4b", 0.5, 0.5, 0.5]], "relaxed_in": "r²SCAN", "before_relaxation": {"source": "a measured one from the Crystallography Open Database", "space_group": "Fm-3m", "cell": {"a": 6.732}, "sites": [["Sm", "4a", 0, 0, 0], ["Cu", "8c", 0.25, 0.25, 0.25], ["In", "4b", 0.5, 0.5, 0.5]]}}, "notes_on_the_results": {"notes": ["The formation energy is relative to rhombohedral Sm, fcc Cu and tetragonal In.", "The relaxed crystal is itself among the listed phases, one from the Materials Project, and the Materials Project or the COD lists a sample in its space group.", "No lower state came from starting with parallel spins."]}, "run_times": {"relaxation_and_ground_state": ["The learned potential PET-OMat, first guess at the structure, which DFT may not use (4 atoms): 9 s on 4 vCPUs (AMD EPYC).", "Our DFT code, r²SCAN single point, 4 runs (4 atoms): from 3 s (432 k-points, light settings) to 8 s (5×5×5 k-mesh, spin-polarised) on 4 vCPUs (Intel Xeon), summing to 19 s.", "Our DFT code, r²SCAN relaxation (4 atoms, 8×8×8 k-mesh, 2 steps): 6 s on 4 vCPUs (Intel Xeon 6975P-C).", "Our DFT code, r²SCAN relaxation (4 atoms, 14×14×14 k-mesh, 4 steps): 4 s on one H100 GPU.", "Our DFT code, r²SCAN single point with band energies (4 atoms, 9×9×9 k-mesh, bands at 108 k-points): 6 s on 4 vCPUs (AMD EPYC 9R45).", "Together these used 2.7 vCPU-minutes and 4 s of an H100."]}}